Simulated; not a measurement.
{"material": "amorphous SiO₂/largely crystalline HfO₂ with an oxide layer of 75% Sc and 25% Ge", "family": "dipole layers between amorphous silica and largely crystalline hafnia", "design": {"dopant": "Ge", "codopant": "Sc", "share": 75}, "added_cations_1e14_per_cm2": {"Ge": 1.81, "Sc": 5.44}, "method": "Learned potentials made this structure. NEP89 quenched the two films, and PET-MAD relaxed them, and then, with every mass set to 25 u, melted the middle of the stack at 5000 K, held it at 3200 K for 4.5 ps, cooled it to 1400 K in 9 ps and then to 100 K, and relaxed it. r²SCAN at 500 eV (PAW, Γ point, dipole correction) then relaxed it for up to 12 steps, towards 0.12 eV/Å. Atoms tagged 0 stayed where the potentials put them, and those tagged 2 moved as one body. The undoped stacks' and crystalline oxides' values were calculated beforehand in the DFT code, with the same PAW files. A threshold shift is the vacuum step of a blank, which is the same stack with a layer of HfO₂, less this stack's.", "check_against_measurements": "This method missed its check: for six elements, differences between mean shifts were 0.32 V off, where 0.25 was allowed and predicting no change gives 0.44. That supports a large change's direction, and not its size. The other quantities are unchecked. No measured shift was compared for Ge. Measured with Sc alone, in other stacks: −0.05 V for a whole film of its oxide, with fixed charge taken out (Adachi et al., ECS Transactions 11(4), 157, 2007).", "limits": "There is no silicon channel, gate metal or fixed charge, and the layer was put at the interface by hand. The potentials have no explicit long-range electrostatics. PET-MAD's energies favour large dipoles more than r²SCAN's do, so it probably exaggerates differences between layers. The slab's free faces can set its gap. The melt's height is fixed by an assumed volume for each oxide, which the added thickness mostly repeats.", "note": "This is one small glass. Its step scatters from glass to glass by 0.6 to 1.2 V, depending on the layer, so only the mean of many is a prediction. A state's shares are as the DFT code divides it among the atoms, and another division would give other shares.", "zero_of_the_shifts": "The blank only adds HfO₂ to HfO₂, which should shift nothing, yet its vacuum step lies 0.26 ± 0.05 V from that of the stack with no layer, for an unknown cause. So the zero of these shifts is unsure by about that much, and those from the blank were mostly more negative than the measured ones. This layer's mean shift is negative from the blank and positive from the stack with no layer, so the calculation doesn't show which way it moves a threshold.", "threshold_shift_of_all_cells_V": {"mean": -0.05, "standard_error": 0.074, "cells": 128, "mean_from_the_stack_with_no_layer": 0.215}, "r2SCAN": {"vacuum_step_hafnia_less_silica_eV": -2.447, "slab_gap_eV": 3.297, "highest_filled_state_shares": {"O": 0.95, "Si": 0.05, "Hf": 0.0, "Sc": 0.0, "Ge": 0.0}, "lowest_empty_state_shares": {"O": 0.4, "Si": 0.0, "Hf": 0.6, "Sc": 0.0, "Ge": 0.0}, "threshold_shift_V": 0.859, "largest_force_left_eV_per_angstrom": 0.689, "dopants": {"Ge": {"effective_coordination_number": 4.11, "oxygen_bond_angstrom": 1.783, "share_of_its_oxygens_on_Si": 0.11, "share_of_its_oxygens_on_Hf": 0.67}, "Sc": {"effective_coordination_number": 4.68, "oxygen_bond_angstrom": 2.063, "share_of_its_oxygens_on_Si": 0.32, "share_of_its_oxygens_on_Hf": 0.68}}, "Si_O_Si_bridges": 43, "oxygens_on_one_Si": 10, "O_O_bonds": 0}, "structure_from_the_learned_potentials": {"cell_angstrom": [10.5, 10.5, 29.0], "elements": "O Si O O Si O O O O O O O Si Si O O Si Si O O Si O O O O O O Si Si O Si Si O Si Si Si O Si O O O Si Si O O O O O Si Si O O Si Si O O O O O O Si O O O O Si O O O O Si O O O O Hf O O Hf O O O O O O O Hf O O O O O O Hf O O O O Hf O O O Hf Hf O O Hf Hf O O O O O O O O Hf O Hf O Hf Hf O Hf O Hf O Hf O Hf Hf O Hf O O Hf O Hf Hf O O Hf O Hf O O Sc O Ge O O Sc O O Sc Sc O O O Sc O O Ge Sc O", "tags": "111010100010011100000100100111111011000101011111000100100001010010110010122222112211112221212122112212111122211111121222122221212111212122211211111111111111111111111", "positions_angstrom": [[2.627, 1.564, 13.76], [2.854, 7.402, 12.127], [10.448, 1.833, 10.391], [10.174, 3.996, 5.363], [4.575, 4.798, 11.775], [6.128, 1.006, 5.84], [4.703, 4.321, 10.256], [4.032, 7.667, 8.464], [0.287, 7.834, 7.678], [8.171, 8.088, 8.028], [4.085, 3.543, 12.652], [9.475, 1.37, 5.754], [5.433, 10.312, 6.735], [3.925, 3.213, 9.378], [9.953, 8.904, 10.074], [8.963, 0.232, 11.798], [9.619, 8.668, 8.428], [2.504, 10.096, 6.996], [2.319, 4.42, 5.741], [2.261, 8.677, 6.194], [0.765, 8.012, 6.134], [6.79, 6.87, 10.032], [1.303, 0.606, 6.623], [10.314, 9.224, 5.523], [8.482, 6.116, 11.874], [5.412, 8.695, 6.417], [7.575, 3.194, 5.664], [1.361, 0.509, 13.65], [5.216, 9.066, 12.073], [4.886, 1.856, 9.565], [6.996, 6.591, 11.622], [8.98, 1.698, 11.12], [10.406, 4.29, 9.922], [4.936, 7.294, 7.16], [3.499, 2.96, 14.056], [0.952, 3.123, 10.586], [6.409, 2.52, 7.967], [6.594, 1.3, 9.028], [6.242, 6.45, 7.607], [2.393, 2.851, 9.901], [8.523, 5.543, 8.586], [10.123, 9.615, 11.598], [10.264, 0.127, 6.407], [7.81, 1.435, 9.975], [1.021, 10.403, 12.13], [5.658, 10.364, 12.983], [4.861, 2.726, 14.946], [6.462, 8.04, 12.178], [9.132, 2.937, 6.071], [0.816, 5.0, 5.995], [6.099, 10.469, 8.218], [2.449, 8.059, 10.664], [6.217, 2.586, 6.342], [9.75, 4.507, 8.46], [3.924, 8.422, 12.848], [9.269, 3.171, 7.675], [0.504, 5.069, 7.593], [4.152, 6.164, 6.283], [0.719, 6.55, 5.43], [4.665, 9.344, 10.53], [3.755, 4.588, 6.514], [3.505, 5.99, 11.798], [2.544, 9.824, 8.588], [3.454, 4.271, 8.078], [1.753, 7.134, 13.252], [7.463, 6.754, 8.6], [2.682, 4.12, 14.837], [8.649, 2.961, 12.035], [3.888, 0.28, 6.594], [4.923, 3.544, 6.015], [3.43, 8.762, 9.548], [9.679, 10.195, 7.87], [9.055, 4.149, 19.984], [2.716, 2.386, 21.617], [10.491, 2.378, 21.812], [4.121, 7.628, 22.108], [2.749, 0.629, 23.568], [8.0, 0.63, 23.569], [9.069, 5.352, 15.724], [4.238, 7.249, 15.821], [10.484, 5.874, 21.816], [7.994, 4.129, 23.583], [6.572, 4.085, 19.731], [3.346, 7.634, 19.86], [0.828, 6.35, 18.856], [9.369, 7.499, 15.948], [9.367, 4.125, 22.108], [2.744, 4.126, 23.578], [0.31, 0.623, 23.627], [8.72, 3.386, 15.39], [2.708, 5.872, 21.62], [4.804, 10.427, 15.799], [7.958, 5.872, 21.622], [7.539, 5.958, 19.493], [7.967, 2.388, 21.622], [10.491, 9.373, 21.809], [3.977, 4.132, 19.984], [3.847, 0.495, 19.935], [1.458, 2.377, 23.2], [7.997, 7.626, 23.573], [6.205, 9.041, 17.829], [5.556, 7.632, 23.637], [6.116, 7.26, 16.291], [7.816, 2.444, 19.333], [8.866, 5.781, 17.872], [6.783, 8.686, 15.076], [4.12, 4.129, 22.107], [6.709, 2.38, 23.204], [5.237, 9.377, 21.816], [6.072, 5.996, 18.035], [9.08, 0.53, 19.922], [4.129, 2.272, 18.018], [6.571, 0.753, 19.186], [0.628, 9.192, 18.84], [6.992, 5.539, 15.549], [0.306, 7.626, 23.632], [2.595, 5.754, 19.478], [5.56, 0.629, 23.63], [9.372, 7.624, 22.105], [5.553, 4.129, 23.636], [7.317, 9.203, 19.551], [4.126, 0.631, 22.104], [2.745, 7.625, 23.575], [6.704, 5.878, 23.208], [5.242, 2.381, 21.815], [5.189, 4.146, 18.244], [5.234, 5.88, 21.821], [2.491, 9.429, 19.507], [2.715, 9.376, 21.619], [10.26, 7.651, 17.756], [0.226, 7.779, 14.324], [6.486, 7.578, 20.165], [1.457, 9.373, 23.2], [10.05, 5.818, 14.068], [7.967, 9.376, 21.62], [2.786, 2.362, 19.525], [0.303, 4.124, 23.634], [9.377, 0.625, 22.102], [6.707, 9.377, 23.202], [1.504, 3.893, 19.435], [1.362, 1.013, 19.104], [1.453, 5.873, 23.204], [8.86, 7.893, 19.336], [5.018, 0.312, 17.814], [9.845, 8.558, 12.791], [3.339, 9.66, 17.714], [3.088, 8.898, 15.77], [1.655, 9.632, 14.55], [10.248, 0.505, 18.563], [1.472, 7.586, 16.25], [3.425, 5.223, 17.708], [6.68, 3.192, 15.398], [6.694, 2.972, 17.451], [0.98, 3.721, 12.062], [9.25, 1.422, 15.714], [10.36, 4.332, 18.422], [7.29, 1.091, 15.123], [0.061, 1.155, 14.372], [0.442, 4.876, 16.569], [2.305, 5.558, 16.015], [6.0, 5.429, 12.225], [9.63, 10.324, 17.086], [6.199, 10.274, 14.665], [9.707, 4.637, 12.311], [9.513, 2.28, 18.059]]}, "structure_after_r2SCAN": {"cell_angstrom": [10.5, 10.5, 29.0], "elements": "O Si O O Si O O O O O O O Si Si O O Si Si O O Si O O O O O O Si Si O Si Si O Si Si Si O Si O O O Si Si O O O O O Si Si O O Si Si O O O O O O Si O O O O Si O O O O Si O O O O Hf O O Hf O O O O O O O Hf O O O O O O Hf O O O O Hf O O O Hf Hf O O Hf Hf O O O O O O O O Hf O Hf O Hf Hf O Hf O Hf O Hf O Hf Hf O Hf O O Hf O Hf Hf O O Hf O Hf O O Sc O Ge O O Sc O O Sc Sc O O O Sc O O Ge Sc O", "tags": "111010100010011100000100100111111011000101011111000100100001010010110010122222112211112221212122112212111122211111121222122221212111212122211211111111111111111111111", "positions_angstrom": [[2.736, 1.282, 13.658], [2.784, 7.254, 12.122], [10.448, 1.731, 10.299], [10.174, 3.996, 5.363], [4.543, 4.664, 11.856], [6.128, 1.006, 5.84], [4.559, 4.259, 10.323], [4.032, 7.667, 8.464], [0.287, 7.834, 7.678], [8.171, 8.088, 8.028], [4.283, 3.367, 12.803], [9.475, 1.37, 5.754], [5.433, 10.312, 6.735], [3.914, 3.163, 9.34], [9.945, 8.844, 10.054], [8.982, 0.19, 11.79], [9.619, 8.668, 8.428], [2.504, 10.096, 6.996], [2.319, 4.42, 5.741], [2.261, 8.677, 6.194], [0.765, 8.012, 6.134], [6.725, 6.809, 9.993], [1.303, 0.606, 6.623], [10.314, 9.224, 5.523], [8.428, 6.037, 11.788], [5.412, 8.695, 6.417], [7.575, 3.194, 5.664], [1.361, 0.356, 13.539], [5.121, 8.959, 11.953], [4.925, 1.848, 9.577], [6.94, 6.508, 11.562], [9.004, 1.631, 11.068], [10.419, 4.22, 9.903], [4.936, 7.294, 7.16], [3.401, 2.746, 14.044], [0.984, 2.982, 10.484], [6.409, 2.52, 7.967], [6.594, 1.3, 9.028], [6.242, 6.45, 7.607], [2.382, 2.697, 9.748], [8.523, 5.543, 8.586], [10.104, 9.538, 11.558], [10.264, 0.127, 6.407], [7.829, 1.377, 9.951], [1.046, 10.249, 12.015], [5.577, 10.256, 12.809], [4.585, 2.73, 15.222], [6.365, 7.948, 12.082], [9.132, 2.937, 6.071], [0.816, 5.0, 5.995], [6.099, 10.469, 8.218], [2.436, 7.86, 10.626], [6.217, 2.586, 6.342], [9.75, 4.507, 8.46], [3.856, 8.311, 12.812], [9.269, 3.171, 7.675], [0.504, 5.069, 7.593], [4.152, 6.164, 6.283], [0.719, 6.55, 5.43], [4.547, 9.306, 10.476], [3.755, 4.588, 6.514], [3.404, 5.789, 12.011], [2.544, 9.824, 8.588], [3.454, 4.271, 8.078], [1.697, 7.109, 13.293], [7.463, 6.754, 8.6], [2.3, 3.756, 14.533], [8.687, 2.913, 11.969], [3.888, 0.28, 6.594], [4.923, 3.544, 6.015], [3.348, 8.697, 9.518], [9.679, 10.195, 7.87], [8.689, 3.382, 19.488], [2.322, 1.591, 21.122], [10.096, 1.582, 21.316], [3.726, 6.832, 21.612], [2.354, -0.166, 23.073], [7.606, -0.166, 23.073], [8.84, 4.961, 15.291], [3.97, 6.646, 15.373], [10.09, 5.079, 21.321], [7.6, 3.333, 23.088], [6.156, 3.315, 19.176], [3.038, 6.86, 19.386], [0.441, 5.584, 18.774], [9.026, 7.029, 15.711], [8.973, 3.329, 21.612], [2.35, 3.331, 23.082], [-0.084, -0.172, 23.132], [8.591, 2.972, 15.258], [2.314, 5.077, 21.125], [4.648, 9.983, 15.469], [7.564, 5.077, 21.126], [7.117, 5.153, 18.999], [7.573, 1.593, 21.126], [10.097, 8.577, 21.313], [3.605, 3.365, 19.468], [3.514, -0.29, 19.473], [1.064, 1.582, 22.704], [7.603, 6.83, 23.077], [5.921, 8.28, 17.373], [5.162, 6.837, 23.142], [5.843, 6.667, 15.871], [7.46, 1.723, 18.817], [8.483, 5.075, 17.436], [6.542, 8.201, 14.75], [3.726, 3.333, 21.612], [6.315, 1.585, 22.709], [4.843, 8.582, 21.32], [5.734, 5.236, 17.457], [8.762, -0.275, 19.394], [3.802, 1.491, 17.583], [6.268, -0.017, 18.794], [0.268, 8.434, 18.408], [6.816, 5.028, 15.031], [-0.088, 6.83, 23.137], [2.268, 4.98, 19.011], [5.166, -0.167, 23.134], [8.978, 6.828, 21.609], [5.159, 3.333, 23.141], [7.006, 8.395, 19.096], [3.732, -0.165, 21.608], [2.351, 6.83, 23.079], [6.31, 5.082, 22.712], [4.847, 1.586, 21.319], [4.778, 3.388, 17.565], [4.84, 5.085, 21.326], [2.174, 8.652, 18.985], [2.321, 8.581, 21.124], [10.026, 6.755, 17.465], [-0.021, 7.576, 14.268], [6.097, 6.79, 19.655], [1.063, 8.578, 22.704], [10.057, 5.582, 13.824], [7.573, 8.58, 21.125], [2.438, 1.607, 19.042], [-0.091, 3.329, 23.138], [8.983, -0.17, 21.607], [6.313, 8.582, 22.706], [1.175, 3.086, 18.745], [1.07, 0.21, 18.625], [1.059, 5.077, 22.708], [8.545, 7.081, 19.007], [4.719, -0.386, 17.491], [9.75, 8.472, 12.718], [3.112, 8.913, 17.254], [2.947, 8.431, 15.237], [1.484, 9.496, 14.465], [9.963, -0.278, 18.068], [1.223, 7.23, 15.989], [3.084, 4.621, 17.225], [6.59, 2.731, 15.051], [6.49, 2.245, 17.003], [1.057, 3.569, 11.953], [9.16, 0.994, 15.39], [9.971, 3.59, 17.907], [7.195, 0.683, 14.787], [0.102, 1.143, 14.148], [0.178, 4.801, 16.362], [2.105, 5.311, 15.585], [5.962, 5.356, 12.183], [9.512, 9.778, 16.46], [6.106, 9.848, 14.436], [9.788, 4.584, 12.023], [9.232, 1.576, 17.608]]}, "run_times": ["melt and quench of 2 cells with the learned potential PET-MAD, 64 runs (165 atoms): 1,991 to 5,880 s each on 4 vCPUs (AMD EPYC, Intel Xeon).", "r²SCAN relaxation, 128 runs (165 atoms): 129 to 1,307 s each on 16 vCPUs (AMD EPYC, Intel Xeon).", "HSE06 single point, 4 runs (165 atoms): 437 to 1,139 s each on 16 vCPUs (AMD EPYC, Intel Xeon)."]}